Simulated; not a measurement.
{"formula": "LaAg3Si2", "space_group": "C2/m", "property": "plasma frequency and Fermi velocity", "method": {"name": "r²SCAN", "program": "The DFT code and BoltzTraP2 26.3.1", "known_error": "In our tests on 28 metals, its plasma frequencies missed the measured ones by 13% in the median and were mostly too high, most of all in the magnets Fe and FeSn, at 1.7 and 2.6 times the measured."}, "notes": ["BoltzTraP2 interpolated the bands from 1938 irreducible k-points. The sums over the Fermi surface are at 300 K, without spin–orbit coupling. The plasma frequency is Drude's, unscreened. All electrons are taken to have one mean free path λ, which isn't calculated. Correlations that make electrons heavier are left out."], "structure": {"cell": {"a": 15.9, "b": 4.266, "c": 7.726, "beta": 115.36}, "sites": [["La", "4i", 0.1505, 0, 0.0704], ["Ag", "4i", 0.0421, 0, 0.3698], ["Ag", "4i", 0.3165, 0, 0.5616], ["Ag", "4i", 0.3978, 0, 0.3012], ["Si", "4i", 0.1937, 0, 0.6974], ["Si", "4i", 0.4829, 0, 0.8396]], "relaxed_in": "r²SCAN", "starting_structure": "a calculated one from the Alexandria database"}, "values": {"plasma_frequency_eV": 3.54, "rms_fermi_velocity_1e5_m_per_s": 5.96, "resistivity_times_mean_free_path_1e-16_ohm_m2": 24.5, "lowest_plasma_frequency_eV": 2.6, "highest_plasma_frequency_eV": 4.28, "resistivity_times_mean_free_path_along_best_axis_1e-16_ohm_m2": 17.4, "resistivity_times_mean_free_path_along_worst_axis_1e-16_ohm_m2": 41.7}, "ground_state": {"method": "r²SCAN", "program": "dft", "energy_above_hull_meV_per_atom": 75, "magnetic_order": "none"}, "notes_on_the_results": {"notes": ["The plasma frequency is 4.28 eV along b, 3.55 at 20° from a and 2.60 at 20° from the normal to the ab plane, with a root mean square of 3.54. On their own k-mesh, these sums have 0.27 states per eV and atom at the Fermi level.", "The resistivity times λ is 17.4 × 10⁻¹⁶ Ω m² along b, 24.5 at 18° from a and 41.7 at 18° from the normal to the ab plane, with a harmonic mean of 24.5."]}, "run_times": {"this_property": ["r²SCAN single point with band energies, 8 runs (12 atoms, 200 k-points): from 18 s (bands at 112 k-points) to 1.7 min (bands at 969 k-points) on 16 vCPUs (Intel Xeon), summing to 5.8 min.", "BoltzTraP2, band interpolation and Boltzmann transport, 4 runs (12 atoms, 6 bands): from 4 s (112 irreducible k-points) to 16 s (1,938 irreducible k-points) on 4 vCPUs (Intel Xeon), summing to 30 s.", "Together these used 94 vCPU-minutes."]}}